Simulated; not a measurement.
{"formula": "Tl3Mg2F7", "space_group": "I4/mmm", "property": "spin–orbit splittings at the band edges", "method": {"name": "r²SCAN with spin–orbit coupling", "program": "dft", "known_error": "In our tests on 11 semiconductors with no atom heavier than tellurium, r²SCAN's split-off energies were typically 5% under the measured ones (in Carrier and Wei, arXiv:cond-mat/0403409), while its gaps are usually too narrow, and its spin splittings have had only one test against measurement (Sakano et al., arXiv:1205.3005)."}, "notes": ["The bands, and so the gap, were made self-consistent with spin–orbit coupling, with no atom moved.", "The crystal has an inversion, which with time reversal keeps every level twofold, so no band's spins are split.", "Coordinates of k are in the reciprocal axes of the conventional cell.", "The remaining notes are on the crystal's structure and ground state.", "Without spin–orbit coupling, the gap in r²SCAN of a halide of Tl or Pb is typically about 10% too narrow.", "With spin–orbit coupling a gap in r²SCAN is usually too narrow, so it needn't be nearer the real one than the gap without."], "structure": {"cell": {"a": 4.036, "c": 22.397}, "sites": [["Tl", "2a", 0, 0, 0], ["Tl", "4e", 0, 0, 0.1873], ["Mg", "4e", 0, 0, 0.4084], ["F", "2b", 0, 0, 0.5], ["F", "4e", 0, 0, 0.3204], ["F", "8g", 0, 0.5, 0.0926]], "relaxed_in": "r²SCAN", "starting_structure": "a calculated one, made by putting other elements into a structure from the Materials Project or the Crystallography Open Database and relaxing it with the learned potential PET-OMat"}, "values": {"r²SCAN_gap_without_the_coupling_eV": 4.02, "r²SCAN_gap_with_the_coupling_eV": 3.79, "valence_top_at": "zone-boundary point k = (0.5, 0, 0.5)", "conduction_bottom_at": "near k = (0.46, 0, 1)", "valence_spin_splitting_meV": 0, "valence_spin_splitting_coefficient_α_eV_Å": 0, "conduction_spin_splitting_meV": 0, "conduction_spin_splitting_coefficient_α_eV_Å": 0}, "ground_state": {"method": "r²SCAN", "program": "dft", "energy_above_hull_meV_per_atom": 0, "magnetic_order": "none"}, "notes_on_the_results": {"notes": ["Without the coupling, neither edge is a threefold level that lies clear of the other bands, so no split-off energy is given."]}, "run_times": {"this_property": ["r²SCAN+SOC single point with band energies (12 atoms, 49 k-points, with a search for the band edges over many further k-points): 6 s on 16 vCPUs (AMD EPYC)."]}}